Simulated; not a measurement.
{"film": "IrAl", "face": "IrAl(110)", "precursor": "IrCl(CO)3", "co_reactants": ["Al(N(CH3)2)3", "H2"], "about": "A calculated cycle of thermal atomic layer deposition (ALD), in growth on one face of the film itself, so it says nothing of nucleation on another material. Its values are calculated, and use a measurement only where they say so. The precursor and the process may never have been tried, and volatility wasn't calculated. * marks an adsorbed species, (g) a gas and (s) a solid. Formulas show which atoms are joined, and no multiple bonds.", "caveat": "In rev-vdW-DF2's tests of this slab with Cl, CO and an adatom, a finer k-mesh than the energies' moved an energy of adsorption by up to 0.04 eV (2.2%), a wider cell (where the site was the same) by 0.02 eV (1.0%), and more held layers by 0.08 eV (4.1%), where the percentages are of those energies' mean size.", "series": ["Thermal ALD on IrAl(110) with Al(N(CH3)2)3 and then H2, in which the metal's precursor changes", "Thermal ALD on IrAl(110) from IrCl(CO)3, in which the co-reactant changes", "Thermal ALD from IrCl(CO)3 and Al(N(CH3)2)3 and then H2, in which the film or its face changes"], "conditions": "IrCl(CO)3 at 10 Pa for 2 s, then Al(N(CH3)2)3 at 100 Pa for 10 s, then H2 at 100 Pa for 10 s, each followed by 5 s in vacuum. Single Al(N(CH3)2)3 units are in equilibrium with larger molecules, which are taken to land as such units with no barrier.", "method": {"slab": "The slab was cut from the crystal at rev-vdW-DF2's lattice (a = 3.006 Å), and is 6.5 Å thick, with its lowest 50% of atoms held and Al and Ir outermost. In rev-vdW-DF2 it had the lowest surface energy, by only 1 to 3%, of 8 endings of 5 low-index faces that aren't polar, each in its smallest cell, at chemical potentials midway between those of the film's equilibria with its two neighbouring solids.", "dft": "Plane-wave PAW DFT in our DFT code. Each adsorbed fragment and each step was calculated alone on a slab about 11 to 14 Å wide. Learned potentials proposed poses and paths, and rev-vdW-DF2 gave the structures and the adsorbates' harmonic vibrations. r²SCAN+rVV10, optB88-vdW and RPBE are single points on those. optB88-vdW is close kin to rev-vdW-DF2, so their agreement shows little. RPBE has no dispersion, and can leave a molecule unbound on those structures, which acts as a false barrier to its landing, so its kinetics means little for bulky precursors.", "network": "The steps were listed by rule: the loss of each ligand, the scissions of small fragments, chosen transfers of H and of ligands, and the ways to volatile products. A step outside that list may be faster. A metal complex or silane that any of our cycles doses is taken only in the pose in which it lands, even where a step makes it on the face. Some have a form that is lower by 0.2 to about 2 eV, so such a step can be far too slow. A larger ligand breaks down only by the one or two routes that a rough search with the learned potential PET-MAD found easiest, and takes H in one order. That choice matters: for one Ru precursor, adding other cycles' carbon fragments cut the growth 7 to 600 times, and the precursor's own deposition thousands of times. The co-reactant by itself runs on all this cycle's steps, which depend on the precursor's ligands, so its own deposit, and whether growth counts as self-limited, can differ greatly between cycles on one face.", "rates": "Harmonic transition-state theory, on the adsorbates' own modes less a saddle's lowest, with those under 50 cm⁻¹ raised to that, and ideal gases with their full entropy. There's no tunnelling, and equivalent paths count once. Diffusion and a molecule's landing in its adsorbed state are assumed to have no barrier. An atom joins or leaves a solid, with no barrier, as a bare adatom. On a flat face a lone one usually lies well above the solid, so the last ligand may leave more easily at a real step or island. A metal atom can also do so with one of the face's O, as at a kink, and in a further run with one halogen. Either can give etching, which may or may not be real. Where DFT's layers of a compound film's own elements, or of Al or Zn, gather into islands, atoms also pass straight between those and the solids, which can speed etching as well as growth, though a step's values are a lone adatom's. Other atoms first have to leave theirs.", "simulation": "Our own mean-field rate equations, with 15 sites a nm² and nothing fitted to measurements, ran from the clean face for up to 100 cycles. Residues can go on building up for thousands, so even a growth that isn't marked as still changing may later fall, or stop. By-products never return, one with a metal, Si or B but no C or H leaves no faster than its vapour pressure in that functional allows (where it isn't also a reactant, and the calculated solids and 100 Pa of O2 can make it up; RPBE's is often many powers of ten above the others', and can give false etching), and the face keeps its structure. In a cycle, residues stay on top and block the face, and a solid that their chemical potentials favour is only noted. The precursor was also run by itself, on the steps that all its cycles on this face share, and once more with its metal's carbides, nitrides, oxides and phosphides free to grow and one atomic layer of the film within reach. Any carbon of its own can also become graphite, with no barrier, in a third such run, and in no other. In those three its own O, and its N except on a nitride, are crowded as its other fragments are. No other solid has a surface of its own, so the model can miss the growth of an oxide that ends a real window. The cycles ended sooner only where they repeated exactly, or were very slow to integrate. Any others are marked as still changing if their deposit varied by over 5% plus 0.005 atoms a nm² in the last 30, unless they swing. A swing's mean can depend on the time steps. The metal and each calculated compound of the film's two elements can grow, with no barrier to nucleation or to mixing, though a bare metal atom reaches a compound only through its pure solid, and one atomic layer of the earlier film can react in each cycle, or in the whole of a reactant's run by itself. Many windows rest on that depth. Bare foreign adatoms that are under 1e-20 a site name no solid, unless the face also holds islands of them, or bare carbon chains. A gas whose solids weren't calculated is assumed to have another halide's vapour pressure: IrCl3 takes IrI3's. In rev-vdW-DF2 at 300 °C, 37 pairs of one metal's like chlorides, bromides and iodides, of which at least one was under 100 Pa, differed by a mean 0.8 powers of ten (6% of the free energy of vaporisation), and Mo's and Rh's fluorides by up to 4.", "crowding": "A fragment's binding weakens as in DFT's layers of it, or of one with the same two or more atoms other than H, and steeply beyond the densest, which a small cell can make too sharp for a large ligand. Any other, and NH3, is raised by the layer's spreading pressure times its van der Waals footprint, and if it's volatile by at most its binding. Any attraction in DFT's layers is left out, unless single atoms gather into islands. A gas with a calculated vapour pressure counts as volatile above 1e-4 Pa, a sharp switch that can itself start or stop the growth. Only this cycle's own layers lend their curves, so another cycle on this face may crowd the same fragment differently. A molecule that may lie on top of the layer takes almost no room, so one that evaporates slowly can pile up past a layer. A metal complex's saddle is raised as its reactants are, and any other by the mean of its two sides. There are no hydrogen bonds between unlike species, so NH3 and H2O are hindered too much. In 5678 of our rev-vdW-DF2 calculations of a fragment or a saddle in a layer of another, made after this rule was chosen, the mean rise was 0.52 eV, and 0.80 eV by this rule, whose mean error was 0.50 eV (77% of the rises' mean size). 40% of those layers were of O, CO, Cl or F, and 75% on pure metals. A full layer can jam, since a step's products need their whole size in it, which can give a false lack of growth. Growth can be very sensitive to those sizes: making one residue 7% smaller cut one cycle's a hundredfold, and giving fragments that differ only in H their own sizes, in place of one, moved some onsets by over 200 K, in several functionals alike. The model also assumes that H crowds only H, that bare metal atoms crowd only each other, that a co-reactant's own O, N, halogen, Si, B, Al or Zn species crowd only each other (but for O beside a halide or oxide precursor), and that all the rest crowd each other. In DFT's layers those groups do crowd each other. The assumption stands in for a real layer's defects and for reactions on top of it, so the groups' amounts can add up to more than a real face holds. One further run has a single group. Where a layer was calculated in two cells, and its lone fragment binds more strongly in the wider one than in the narrower, that gain is left out, as is any smaller repulsion."}, "checks_against_measurements": ["This model missed our pass mark against published processes (70% of each outcome right, and temperatures within 50 K, better than guessing their median and 75% in order). So did an earlier version, whose cases guided its changes. It ran at its own doses, on flat faces, and is fitted to no case, but wasn't built blind to any. Growth counted, self-limited or not, at any temperature that the paper tried, unless one foreign solid stayed favoured. The figures are rev-vdW-DF2's. Its new cases are too few for a pass. Of 6 processes that grew the metal, it grew it in 3, but all of those are just old cases with one more dose. In 6 that grew an oxide or a nitride, it grew no metal, but nothing else either. For 7 precursors, its temperatures of decomposition were a mean 219 K from the published ones (42% of the absolute temperature; +162 K with its sign), or 120 K (23%; +40 K) if their carbon can become graphite, against 85 K for guessing their median. Many of the published ones are only upper bounds, and one is disputed. On the old cases, which are no test of the changes, it grew the metal in 19 of the 24 that did (RPBE in 4, and rev-vdW-DF2 in 2 if every adsorbate crowds every other), and wrongly in 3 of the 11 that didn't. It was off by 78 K (16%; +58 K) in 18 lowest reported temperatures of growth, against 47 K for guessing, and by 267 K (50%; +255 K) in 8 of decomposition, or 126 K (24%; +37 K) with graphite, against 86 K. Temperatures outside 50 to 650 °C count as those ends, and without graphite 9 of the 15 precursors didn't decompose below 650 °C. Most of the processes that grew the metal burn the ligands of Ru, Rh or Ir, and none confirms the model's growth from a chloride, or of a silicide or an aluminide.", "Against the tabulated enthalpies of 26 whole reactions of 12 precursors (halides, carbonyls and RuO₄), for each molecule of precursor, the mean absolute error was 1.57 eV (47% of the mean size) in rev-vdW-DF2, 1.59 (47%) in r²SCAN+rVV10, 1.94 (57%) in optB88-vdW and 1.76 (52%) in RPBE. Every one was too far uphill in every method, so the methods' spread doesn't show this error. VASP repeated three of them in all but RPBE, and was a further 0.05 to 0.36 eV uphill (2% to 13% of the error). In rev-vdW-DF2, 93 differences between them of over 0.3 eV (5.1 on average) were 15% off, and 95% had the right sign. So rev-vdW-DF2 missed our pass mark (0.5 eV and 15%). For 3 that burn two precursors' ligands, the mean absolute error was 5.53 eV (8.9% of the mean size) in rev-vdW-DF2, 4.46 (7.1%) in r²SCAN+rVV10, 5.67 (9.1%) in optB88-vdW and 4.88 (7.8%) in RPBE. So rev-vdW-DF2 missed our pass mark (the same).", "Against 15 barriers of small molecules on Ru, Rh, Ir and NiAl, derived from measurements (three are those of functionals that match molecular beams, one of them RPBE), the mean absolute error was 0.41 eV (46% of the mean size) in rev-vdW-DF2, 0.50 (55%) in r²SCAN+rVV10, 0.35 (39%) in optB88-vdW and 0.16 (18%) in RPBE. On average rev-vdW-DF2 put the 7 from the gas 0.56 eV (77%) too low, the 5 splittings on the surface 0.29 eV (31%) too low and the 3 recombinations 0.28 eV (22%) too high. In rev-vdW-DF2, 29 differences between them of over 0.2 eV (0.87 on average) were 58% off, and 86% had the right sign. So rev-vdW-DF2 missed our pass mark (0.2 eV and 25%, with differences under 50% off and 85% right in sign). RPBE met it. Trends between faces are barely tested. No measured case had a halogen, a precursor or a large ligand, or was on Mo or a silicide.", "Against 9 binding energies of H, O and small molecules on Ru, Rh and Ir, derived from measurements, the mean absolute error was 0.33 eV (29% of the mean size) in rev-vdW-DF2, 0.49 (43%) in r²SCAN+rVV10, 0.33 (29%) in optB88-vdW and 0.29 (25%) in RPBE. In rev-vdW-DF2, all of them were too strong. RPBE's error is mostly that of NH₃ and two alkanes, which it binds too weakly or not at all. In rev-vdW-DF2, 7 differences between them of over 0.2 eV (0.61 on average) were 25% off, and 100% had the right sign. So rev-vdW-DF2 missed our pass mark (0.2 eV and 25%, with differences under 50% off and 85% right in sign). Trends between faces are barely tested. No measured case had a halogen, a precursor or a large ligand, or was on Mo or a compound."], "this_network": {"fragments": 91, "steps": {"with a saddle": 143, "with no saddle on their lowest proposed path": 2, "with an estimated top": 6, "dropped, since a fragment of theirs falls apart by itself": 1, "left out for want of a value": 1}, "layers": 21, "left_out": ["HCl* + O* → OH* + Cl*"]}, "how_steps_are_given": "Each functional's list is the reaction energy and the barrier (electronic, in eV), and log10 of the rate constant per second at 200, 300 and 400 °C. All are for the bare face, and count from reactants that lie apart, so crowding changes them. A rate is the constant times each reactant's coverage, and a landing's is for one site at its dose's pressure. The bonds and the prefactor are rev-vdW-DF2's, and the prefactor goes with the electronic barrier at 300 °C. The lists of fastest steps rank only scissions, chosen transfers and desorption, and not additions or most other reverse steps, which may be faster.", "cycle": {"simulation": "rev-vdW-DF2's at 150 °C", "outcome": "self-limited growth, off the film's composition, with solid C favoured", "its last cycle's balance for each Ir atom, to two figures, without traces but with side reactions, which an endless supply of gas can make huge": "0.61 [Al(N(CH3)2)3]2(g) + IrCl(CO)3(g) → 0.64 IrAl(s) + 0.36 Ir(s) + 0.21 Al(N(CH3)2)2Cl(g) + 0.33 Al(N(CH3)2)Cl2(g) + 2.9 CH3NCH2(g) + 3 CO(g) + 1.4 H2(g)", "doubt": "For its gases to leave at 150 °C, the model's crowding has to weaken their binding: Al(N(CH3)2)2Cl's by at least 1.1 eV. On a real face they may stay, or react in another way.", "route": "One closed route along that cycle's net flows, for one unit of IrAl. Others run beside it, so its net reaction needn't be the balance. On balance this route takes up no H2.", "net": {"reaction": "3/4 [Al(N(CH3)2)3]2(g) + IrCl(CO)3(g) → IrAl(s) + 1/2 Al(N(CH3)2)Cl2(g) + 4 CH3NCH2(g) + 3 CO(g) + 2 H2(g)", "electronic energy, and free energy at 200, 300 and 400 °C with each gas at 1 bar, in eV": {"rev-vdW-DF2": [6.2, -0.29, -1.45, -2.61], "r²SCAN+rVV10": [6.76, 0.27, -0.89, -2.05], "optB88-vdW": [6.43, -0.05, -1.22, -2.37], "RPBE": [4.44, -2.05, -3.21, -4.37]}, "agreement": "The functionals agree on the sign at 300 °C, where they differ by up to 2.32 eV, or 137% of its mean size.", "by_other_methods": {"about": "Enthalpy at 298 K, partly from measurement. The gases and the solid's free atoms are in each method, in Gaussians, with rev-vdW-DF2's vibrations. The atoms condense by their elements' measured enthalpies of sublimation (CRC Handbook, 2000), and a compound forms from its elements in rev-vdW-DF2. It has no spin–orbit coupling, whose lowering of a heavy atom would put deposition further downhill. No rate or simulation uses it. Against the tabulated enthalpies of 12 reductions of gaseous halides and oxides by H₂, the mean absolute error was 0.46 eV (20% of the mean size) in ωB97M-V, 0.55 (23%) in ωB97M(2) and 0.35 (15%) in CCSD(T). So ωB97M-V missed our pass mark (0.5 eV and 15%). On the 26 reactions by which the slabs' methods were checked, the mean absolute error was 0.72 eV (21% of the mean size) in ωB97M-V, 0.85 (25%) in ωB97M(2) and 0.32 (9.4%) in CCSD(T). On the 3 that burn ligands, the mean absolute error was 1.68 eV (2.7% of the mean size) in ωB97M-V, 1.68 (2.7%) in ωB97M(2) and 0.32 (2.1%) in CCSD(T) (on the 1 that gave a value). No scored case had Rh or Ir.", "enthalpy_at_25_°C_eV": {"ωB97M-V": 5.32, "ωB97M(2)": 5.97}}}, "doses": [{"dose": "IrCl(CO)3", "sum": "IrCl(CO)3(g) + 1/2 Al(N(CH3)2)* → Ir(s) + 1/2 Al(N(CH3)2)Cl2(g) + 3 CO(g)", "steps": [{"step": "IrCl(CO)3(g) → IrCl(CO)3*", "rev-vdW-DF2": [-3.05, 0.0, 3.7, 3.6, 3.6], "r²SCAN+rVV10": [-3.49, 0.0, 3.7, 3.6, 3.6], "optB88-vdW": [-2.91, 0.0, 3.7, 3.6, 3.6], "RPBE": [-1.36, 0.0, 3.7, 3.6, 3.6]}, {"step": "IrCl(CO)3* → Ir(CO)3* + Cl*", "note": "Its lowest proposed path had no saddle. Any further barrier is the height of a pose on that path over the lowest one.", "rev-vdW-DF2": [-0.59, 0.0, 13.0, 13.1, 13.1], "r²SCAN+rVV10": [-0.55, 0.0, 13.0, 13.1, 13.1], "optB88-vdW": [-0.61, 0.0, 13.0, 13.1, 13.1], "RPBE": [-0.77, 0.0, 13.0, 13.1, 13.1], "log10_prefactor": 13.1}, {"step": "Ir(CO)3* → Ir(CO)2* + CO*", "rev-vdW-DF2": [-0.51, 0.12, 11.4, 11.6, 11.8], "r²SCAN+rVV10": [-0.62, 0.09, 11.7, 11.9, 12.0], "optB88-vdW": [-0.56, 0.11, 11.5, 11.7, 11.9], "RPBE": [-0.68, 0.1, 11.6, 11.8, 12.0], "bonds_at_the_saddle": "Ir–C 2.55 Å", "log10_prefactor": 12.7}, {"step": "Al(N(CH3)2)* + Cl* → Al(N(CH3)2)Cl*", "times": "1/2", "rev-vdW-DF2": [-0.69, 0.17, 10.6, 11.0, 11.2], "r²SCAN+rVV10": [-0.65, 0.2, 10.3, 10.7, 10.9], "optB88-vdW": [-0.8, 0.13, 11.0, 11.3, 11.4], "RPBE": [-0.49, 0.2, 10.3, 10.7, 10.9], "bonds_at_the_saddle": "Al–Cl 2.68 Å", "log10_prefactor": 12.5}, {"step": "Al(N(CH3)2)Cl* + Cl* → Al(N(CH3)2)Cl2*", "times": "1/2", "rev-vdW-DF2": [0.0, 0.3, 9.2, 9.7, 10.1], "r²SCAN+rVV10": [-0.01, 0.33, 8.8, 9.4, 9.9], "optB88-vdW": [-0.05, 0.26, 9.5, 10.0, 10.4], "RPBE": [0.05, 0.31, 9.1, 9.6, 10.0], "bonds_at_the_saddle": "Al–Cl 3.19 Å", "log10_prefactor": 12.3}, {"step": "Al(N(CH3)2)Cl2* → Al(N(CH3)2)Cl2(g)", "times": "1/2", "rev-vdW-DF2": [2.57, 2.57, -8.1, -3.5, -0.3], "r²SCAN+rVV10": [2.82, 2.82, -10.8, -5.8, -2.2], "optB88-vdW": [2.61, 2.61, -8.6, -3.9, -0.7], "RPBE": [1.19, 1.19, 6.5, 8.6, 10.0], "log10_prefactor": 19.1}, {"step": "Ir(CO)2* → Ir(CO)* + CO*", "rev-vdW-DF2": [0.03, 0.57, 6.6, 7.6, 8.3], "r²SCAN+rVV10": [0.0, 0.54, 6.9, 7.8, 8.5], "optB88-vdW": [0.04, 0.63, 5.9, 7.1, 7.8], "RPBE": [0.02, 0.74, 4.8, 6.1, 7.0], "bonds_at_the_saddle": "Ir–C 2.59 Å", "log10_prefactor": 12.6}, {"step": "Ir(CO)* → Ir* + CO*", "rev-vdW-DF2": [0.16, 0.66, 5.6, 6.8, 7.7], "r²SCAN+rVV10": [0.14, 0.62, 6.0, 7.2, 8.0], "optB88-vdW": [0.18, 0.73, 4.9, 6.2, 7.2], "RPBE": [0.21, 0.85, 3.6, 5.1, 6.2], "bonds_at_the_saddle": "Ir–C 2.38 Å", "log10_prefactor": 12.6}, {"step": "CO* → CO(g)", "times": "3", "rev-vdW-DF2": [2.19, 2.19, -6.7, -2.8, -0.1], "r²SCAN+rVV10": [2.42, 2.42, -9.0, -4.7, -1.7], "optB88-vdW": [2.11, 2.11, -5.8, -2.0, 0.6], "RPBE": [1.85, 1.85, -3.1, 0.2, 2.5], "log10_prefactor": 16.5}, {"step": "Ir* → Ir(s)", "reaction_energy_eV": {"rev-vdW-DF2": -1.71, "r²SCAN+rVV10": -1.82, "optB88-vdW": -1.55, "RPBE": -1.53}}]}, {"dose": "Al(N(CH3)2)3", "sum": "Ir(s) + 3/4 [Al(N(CH3)2)3]2(g) → IrAl(s) + 1/2 Al(N(CH3)2)* + 4 CH3NCH2(g) + 2 H2(g)", "steps": [{"step": "[Al(N(CH3)2)3]2(g) → 2 Al(N(CH3)2)3*", "times": "3/4", "rev-vdW-DF2": [-4.04, 0.0, 4.7, 4.6, 4.3], "r²SCAN+rVV10": [-4.25, 0.0, 4.7, 4.6, 4.5], "optB88-vdW": [-4.25, 0.0, 4.7, 4.6, 4.5], "RPBE": [-1.35, 0.0, -0.3, -1.7, -2.7]}, {"step": "Al(N(CH3)2)3* → Al(N(CH3)2)2* + N(CH3)2*", "times": "3/2", "rev-vdW-DF2": [-0.18, 0.78, 3.8, 5.2, 6.2], "r²SCAN+rVV10": [-0.28, 0.6, 5.7, 6.9, 7.6], "optB88-vdW": [-0.03, 0.97, 1.8, 3.6, 4.9], "RPBE": [-0.06, 0.95, 1.9, 3.7, 5.0], "bonds_at_the_saddle": "Al–N 2.47 Å", "log10_prefactor": 12.1}, {"step": "Al(N(CH3)2)2* → Al(N(CH3)2)* + N(CH3)2*", "times": "1/2", "rev-vdW-DF2": [0.54, 0.99, 3.8, 5.6, 6.9], "r²SCAN+rVV10": [0.43, 0.93, 4.5, 6.2, 7.3], "optB88-vdW": [0.66, 1.06, 3.1, 5.0, 6.4], "RPBE": [0.31, 0.82, 5.7, 7.1, 8.2], "bonds_at_the_saddle": "Al–N 2.62 Å", "log10_prefactor": 14.3}, {"step": "N(CH3)2* → CH3NCH2* + H*", "times": "4", "rev-vdW-DF2": [-0.54, 0.39, 9.7, 10.3, 10.7], "r²SCAN+rVV10": [-0.62, 0.3, 10.6, 11.0, 11.3], "optB88-vdW": [-0.45, 0.51, 8.4, 9.2, 9.8], "RPBE": [-0.44, 0.48, 8.8, 9.5, 10.0], "bonds_at_the_saddle": "C–H 1.42 Å", "log10_prefactor": 13.7}, {"step": "CH3NCH2* → CH3NCH2(g)", "times": "4", "rev-vdW-DF2": [1.66, 1.66, 1.4, 4.3, 6.3], "r²SCAN+rVV10": [1.86, 1.86, -0.7, 2.5, 4.8], "optB88-vdW": [1.61, 1.61, 1.9, 4.7, 6.7], "RPBE": [0.65, 0.65, 12.2, 13.1, 13.1], "log10_prefactor": 18.9}, {"step": "2 H* → H2*, with no saddle by assumption", "times": "2", "note": "Many starts of H2* fell apart as they relaxed on the learned potential PET-MAD, so the simulation lets it split and rejoin with no saddle, beside any path that has one. DFT didn't test that.", "reaction_energy_eV": {"rev-vdW-DF2": 1.2, "r²SCAN+rVV10": 1.43, "optB88-vdW": 1.09, "RPBE": 1.04}}, {"step": "H2* → H2(g)", "times": "2", "rev-vdW-DF2": [0.04, 0.04, 11.7, 11.6, 11.5], "r²SCAN+rVV10": [0.04, 0.04, 11.7, 11.6, 11.5], "optB88-vdW": [0.06, 0.06, 11.5, 11.5, 11.4], "RPBE": [-0.01, 0.0, 12.2, 12.0, 11.9], "log10_prefactor": 11.9}, {"step": "Al(N(CH3)2)2Cl* → Al(N(CH3)2)Cl* + N(CH3)2*", "rev-vdW-DF2": [0.08, 0.84, 5.0, 6.5, 7.6], "r²SCAN+rVV10": [-0.02, 0.87, 4.7, 6.2, 7.3], "optB88-vdW": [0.23, 0.88, 4.6, 6.1, 7.3], "RPBE": [0.08, 0.79, 5.5, 6.9, 7.9], "bonds_at_the_saddle": "Al–N 3.03 Å", "log10_prefactor": 13.9}, {"step": "Al(N(CH3)2)Cl* → AlCl* + N(CH3)2*", "rev-vdW-DF2": [0.51, 0.83, 4.0, 5.5, 6.5], "r²SCAN+rVV10": [0.43, 0.77, 4.6, 6.0, 7.0], "optB88-vdW": [0.61, 0.91, 3.2, 4.8, 5.9], "RPBE": [0.59, 0.94, 2.8, 4.5, 5.7], "bonds_at_the_saddle": "Al–N 2.60 Å", "log10_prefactor": 12.8}, {"step": "AlCl* → Al* + Cl*", "rev-vdW-DF2": [1.03, 1.14, 0.3, 2.4, 3.9], "r²SCAN+rVV10": [1.14, 1.27, -1.2, 1.2, 2.8], "optB88-vdW": [1.08, 1.17, 0.0, 2.1, 3.6], "RPBE": [1.39, 1.47, -3.3, -0.6, 1.3], "bonds_at_the_saddle": "Al–Cl 2.78 Å", "log10_prefactor": 12.4}, {"step": "Al(N(CH3)2)2* + Cl* → Al(N(CH3)2)2Cl*", "rev-vdW-DF2": [-0.23, 0.45, 7.9, 8.7, 9.3], "r²SCAN+rVV10": [-0.2, 0.56, 6.8, 7.8, 8.5], "optB88-vdW": [-0.37, 0.38, 8.6, 9.3, 9.8], "RPBE": [-0.26, 0.46, 7.8, 8.7, 9.3], "bonds_at_the_saddle": "Al–Cl 3.06 Å", "log10_prefactor": 12.7}, {"step": "Ir(s) + Al* → IrAl(s)", "reaction_energy_eV": {"rev-vdW-DF2": -0.97, "r²SCAN+rVV10": -1.13, "optB88-vdW": -0.99, "RPBE": -1.17}}]}]}, "competing_reactions": {"fastest_steps_of_each_reactant_and_ligand": {"IrCl(CO)3*": [{"step": "IrCl(CO)3* + Al* → Ir(CO)3* + AlCl*", "note": "Its top isn't a converged saddle, but is held where a learned potential's was.", "rev-vdW-DF2": [-1.62, 0.05, 13.0, 13.1, 13.1], "r²SCAN+rVV10": [-1.69, 0.14, 12.1, 12.4, 12.6], "optB88-vdW": [-1.69, 0.02, 13.0, 13.1, 13.1], "RPBE": [-2.17, 0.0, 13.0, 13.1, 13.1], "log10_prefactor": 13.6}, {"step": "IrCl(CO)3* → Ir(CO)3* + Cl*", "values": "as above"}, {"step": "IrCl(CO)3* → Ir(CO)2* + CO* + Cl*, with no saddle by assumption", "note": "Many starts of IrCl(CO)3* fell apart as they relaxed on the learned potential PET-MAD, so the simulation lets it split and rejoin with no saddle, beside any path that has one. DFT didn't test that.", "reaction_energy_eV": {"rev-vdW-DF2": -1.09, "r²SCAN+rVV10": -1.17, "optB88-vdW": -1.17, "RPBE": -1.45}}, {"step": "IrCl(CO)3* → IrCl(CO)3(g)", "rev-vdW-DF2": [3.05, 3.05, -13.1, -7.6, -3.7], "r²SCAN+rVV10": [3.49, 3.49, -17.7, -11.4, -6.9], "optB88-vdW": [2.91, 2.91, -11.6, -6.3, -2.6], "RPBE": [1.36, 1.36, 4.9, 7.4, 9.0], "log10_prefactor": 19.3}], "Al(N(CH3)2)3*": [{"step": "Al(N(CH3)2)3* → Al(N(CH3)2)2* + N(CH3)2*", "values": "as above"}, {"step": "Al(N(CH3)2)3* + IrCl(CO)3* → Al(N(CH3)2)3Cl* + Ir(CO)3*", "rev-vdW-DF2": [-0.47, 1.26, -2.2, 0.2, 1.8], "r²SCAN+rVV10": [-0.54, 1.24, -1.9, 0.4, 2.0], "optB88-vdW": [-0.51, 1.32, -2.8, -0.3, 1.5], "RPBE": [-0.25, 1.69, -6.8, -3.6, -1.4], "bonds_at_the_saddle": "Ir–Cl 2.99 Å, Al–Cl 2.47 Å", "log10_prefactor": 11.3}, {"step": "Al(N(CH3)2)3* → Al(N(CH3)2)3(g)", "rev-vdW-DF2": [2.97, 2.97, -11.6, -6.3, -2.5], "r²SCAN+rVV10": [3.18, 3.18, -13.9, -8.1, -4.1], "optB88-vdW": [3.14, 3.14, -13.5, -7.8, -3.8], "RPBE": [1.1, 1.1, 8.3, 10.2, 11.5], "log10_prefactor": 19.8}], "H2*": [{"step": "H2* → 2 H*, with no saddle by assumption", "note": "Many starts of H2* fell apart as they relaxed on the learned potential PET-MAD, so the simulation lets it split and rejoin with no saddle, beside any path that has one. DFT didn't test that.", "reaction_energy_eV": {"rev-vdW-DF2": -1.2, "r²SCAN+rVV10": -1.43, "optB88-vdW": -1.09, "RPBE": -1.04}}, {"step": "H2* → H2(g)", "values": "as above"}, {"step": "H2* → 2 H*", "rev-vdW-DF2": [-1.2, 0.11, 10.2, 10.4, 10.5], "r²SCAN+rVV10": [-1.43, 0.03, 11.0, 11.0, 11.1], "optB88-vdW": [-1.09, 0.13, 10.0, 10.2, 10.3], "RPBE": [-1.04, 0.21, 9.1, 9.5, 9.8], "bonds_at_the_saddle": "H–H 0.77 Å", "log10_prefactor": 11.3}], "CO*": [{"step": "CO* → CO(g)", "values": "as above"}, {"step": "CO* → C* + O*", "rev-vdW-DF2": [1.5, 2.81, -17.1, -12.0, -8.4], "r²SCAN+rVV10": [1.54, 3.0, -19.1, -13.7, -9.8], "optB88-vdW": [1.4, 2.82, -17.2, -12.1, -8.5], "RPBE": [2.09, 3.19, -21.1, -15.4, -11.3], "bonds_at_the_saddle": "C–O 1.79 Å", "log10_prefactor": 12.7}], "N(CH3)2*": [{"step": "N(CH3)2* → CH3NCH2* + H*", "values": "as above"}]}, "the_precursor_alone": {"about": "One dose and purge of the precursor on the clean face at 400 °C, in rev-vdW-DF2's simulation.", "gases_given_off_less_taken_up_per_nm2": {"CO(g)": 490, "IrCl(CO)3(g)": -160, "Cl2(g)": 66, "AlCl3(g)": 7.5}, "left_on_each_nm2": {"Cl*": 7.8, "Ir*": 0.068}, "doubt": "For its gases to leave at 400 °C, the model's crowding has to weaken their binding: Cl2's by at least 1.6 eV. On a real face they may stay, or react in another way.", "one_of_its_routes": "IrCl(CO)3(g) → Ir(s) + 1/2 Cl2(g) + 3 CO(g)", "steps": [{"step": "IrCl(CO)3(g) → IrCl(CO)3*", "values": "as above"}, {"step": "IrCl(CO)3* → IrCl(CO)2* + CO*", "note": "In DFT further bonds parted beyond its top.", "rev-vdW-DF2": [-0.76, 0.12, 12.0, 12.2, 12.4], "r²SCAN+rVV10": [-0.87, 0.15, 11.6, 11.9, 12.2], "optB88-vdW": [-0.75, 0.07, 12.5, 12.6, 12.7], "RPBE": [-1.03, 0.0, 13.0, 13.1, 13.1], "bonds_at_the_saddle": "Ir–C 2.97 Å", "log10_prefactor": 13.2}, {"step": "IrCl(CO)2* → IrCl(CO)* + CO*", "rev-vdW-DF2": [-0.68, 0.12, 11.2, 11.5, 11.6], "r²SCAN+rVV10": [-0.74, 0.07, 11.8, 11.9, 12.0], "optB88-vdW": [-0.72, 0.12, 11.3, 11.5, 11.7], "RPBE": [-0.74, 0.11, 11.4, 11.6, 11.7], "bonds_at_the_saddle": "Ir–C 2.59 Å", "log10_prefactor": 12.5}, {"step": "IrCl(CO)* → IrCl* + CO*", "rev-vdW-DF2": [-0.02, 0.98, 2.5, 4.3, 5.5], "r²SCAN+rVV10": [-0.02, 0.96, 2.7, 4.4, 5.7], "optB88-vdW": [-0.02, 1.03, 2.0, 3.8, 5.2], "RPBE": [-0.2, 1.13, 0.9, 3.0, 4.4], "bonds_at_the_saddle": "Ir–C 2.47 Å", "log10_prefactor": 12.9}, {"step": "IrCl* → Ir* + Cl*", "rev-vdW-DF2": [0.55, 0.64, 5.7, 6.9, 7.7], "r²SCAN+rVV10": [0.6, 0.66, 5.5, 6.7, 7.6], "optB88-vdW": [0.54, 0.64, 5.7, 6.9, 7.7], "RPBE": [0.74, 0.83, 3.7, 5.2, 6.3], "bonds_at_the_saddle": "Ir–Cl 3.01 Å", "log10_prefactor": 12.5}, {"step": "CO* → CO(g)", "times": "3", "values": "as above"}, {"step": "2 Cl* → Cl2(g)", "times": "1/2", "note": "No minimum was found for Cl2*, whose pieces stand for it.", "rev-vdW-DF2": [3.77, 3.77, -24.6, -17.7, -12.9], "r²SCAN+rVV10": [4.15, 4.15, -28.6, -21.0, -15.7], "optB88-vdW": [3.78, 3.78, -24.7, -17.8, -13.0], "RPBE": [2.97, 2.97, -16.0, -10.7, -6.9], "log10_prefactor": 15.4}, {"step": "Ir* → Ir(s)", "values": "as above"}]}, "by_thermodynamics": {"about": "Each reactant's most favourable overall reaction by itself or with the film, whatever its rate, among the calculated solids and this network's gases, by rev-vdW-DF2's free energy at 300 °C.", "IrCl(CO)3": {"reaction": "7/3 IrAl(s) + IrCl(CO)3(g) → Al2O3(s) + 1/3 AlCl3(s) + 10/3 Ir(s) + 3 C(s)", "electronic energy, and free energy at 200, 300 and 400 °C with each gas at 1 bar, in eV": {"rev-vdW-DF2": [-9.24, -7.57, -7.24, -6.91], "r²SCAN+rVV10": [-9.87, -8.2, -7.87, -7.54], "optB88-vdW": [-9.68, -8.01, -7.68, -7.35], "RPBE": [-5.72, -4.05, -3.72, -3.39]}, "agreement": "The functionals agree on the sign at 300 °C, where they differ by up to 4.15 eV, or 63% of its mean size."}, "Al(N(CH3)2)3": {"reaction": "4 IrAl(s) + [Al(N(CH3)2)3]2(g) → 6 AlN(s) + 4 Ir(s) + 3 C(s) + 9 CH4(g)", "electronic energy, and free energy at 200, 300 and 400 °C with each gas at 1 bar, in eV": {"rev-vdW-DF2": [-11.27, -16.69, -17.65, -18.59], "r²SCAN+rVV10": [-11.86, -17.29, -18.24, -19.18], "optB88-vdW": [-12.02, -17.44, -18.4, -19.34], "RPBE": [-10.54, -15.96, -16.92, -17.86]}, "agreement": "The functionals agree on the sign at 300 °C, where they differ by up to 1.48 eV, or 8% of its mean size."}, "H2": "none"}, "decomposition_in_the_gas": {"method": "Single points in Gaussian bases in our DFT code, on PBE0-D3(BJ) structures, for the single steps that a search with the learned potential OrbMol-v2 found likeliest. Saddles have transition-state theory's rates, and bonds that break without one a ceiling, from rejoining at every collision. The rates are for 10 Pa of the vapour in 100 Pa of N2, and are forward ones alone, so less is lost where the products rejoin. Surfaces, chains and routes of several steps aren't counted, and can be far faster. Against 5 measured rates of silanes' and aluminium alkyls' eliminations at high pressure, the rates were off by a mean factor of 18.1 in ωB97M-V, 19.8 in PBE0-D3(BJ) and 86.0 in r²SCAN-D4. As free-energy barriers, in ωB97M-V, 8 differences between them of over 0.2 eV (0.68 on average) were 29% off, and 100% had the right sign. So ωB97M-V missed our pass mark (tenfold, with differences under 50% off and 85% right in sign). No transition metal's rate was checked, nor the slowing at low pressure. These rates aren't in the simulation.", "IrCl(CO)3": {"fastest_at_400_°C": "IrCl(CO)3 → IrCl(CO)2 + CO", "log10 of a ceiling on the calculated channels' forward rate per second at 200, 300 and 400 °C": {"ωB97M-V": [0.7, 2.7, 3.9], "PBE0-D3(BJ)": [-0.1, 2.1, 3.5], "r²SCAN-D4": [0.0, 2.2, 3.6], "ωB97M(2)": [0.2, 2.4, 3.7], "CCSD(T)": [1.0, 2.9, 4.1]}}, "Al(N(CH3)2)3": {"fastest_at_400_°C": "Al(N(CH3)2)3 → AlH(N(CH3)2)2 + CH3NCH2", "doubts": ["These are the rates of the route through single Al(N(CH3)2)3 alone, and neither the vapour's rate nor a ceiling on it: at 300 °C it's mostly oligomers, which may decompose far faster by themselves.", "Some of these results are doubtful; see the notes after them."], "log10 of the calculated channels' forward rate per second at 200, 300 and 400 °C": {"ωB97M-V": [-10.5, -5.0, -1.2], "PBE0-D3(BJ)": [-9.6, -4.3, -0.5], "r²SCAN-D4": [-8.3, -3.2, 0.4], "ωB97M(2)": [-10.5, -5.0, -1.2], "CCSD(T)": [-10.8, -5.3, -1.4]}, "notes_on_the_results": {"doubts": ["The splitting of Al2(N(CH3)2)6 isn't counted as decomposition. In ωB97M-V, under 0.1% of the formula units in 10 Pa are single Al(N(CH3)2)3 at 100 °C, and 16.8% at 400 °C. The total lacks their reactions with each other, and the oligomers' own channels."]}}, "H2": {"fastest_at_400_°C": "H2 → 2 H", "log10 of a ceiling on the calculated channels' forward rate per second at 200, 300 and 400 °C": {"ωB97M-V": [-39.8, -31.6, -25.8], "PBE0-D3(BJ)": [-38.0, -30.1, -24.5], "r²SCAN-D4": [-39.4, -31.3, -25.6], "ωB97M(2)": [-39.8, -31.6, -25.8], "CCSD(T)": [-40.2, -31.9, -26.1]}}}}, "simulated_growth": {"about": "Simulated every 25 °C. Growth is the metal's atoms a nm² in the last cycle, and counts from 0.15. It's unlimited, as in chemical vapour deposition, if it's over 30 or if a dose of the precursor by itself still deposits over a quarter as much after 200 to 1,900 s of it, on the shared steps, which lack any traps or routes that this cycle's add. That deposit may then still be changing, by tenfold or more. What one reactant deposits otherwise is named at about that share, and etching is a net loss of the metal. Such rates assume an endless supply of gas. Self-limited growth needn't be saturated, since the cycle may clear the residues that stop a reactant by itself. A window is where growth is self-limited, the metal's share of the deposit is within 9 at.% of the film's, the precursor doesn't go on depositing with its residues, and no foreign solid is named. One is named only if it's favoured at the end of every dose (in unlimited growth, of the precursor's), among the elements and the incomplete set of compounds, nearly all binary, that were calculated. The face also has to hold over one atom a nm² of each of its foreign elements, even if only in whole ligands, so a solid may be favoured within a window too. Of several, the one that gains most for each of its atoms is named, though another may be more stable. Where the cycles swing, and no solid passes that test in all of them, one that passes it in over half of them is named. All four functionals put every checked deposition from a halide, a carbonyl or RuO4 too far uphill, by about half of its enthalpy's mean size, so a lack of growth, or etching, may be false even where they agree.", "doubt": "Any metal from the precursor by itself grows at this compound face's rates, though it would soon cover the face, so such growth may be false. The precursor's carbon has no sink in the model's main runs, so any that stays shuts the face, and limits the growth by assumption. A lack of deposition by the precursor alone, or a window's upper end, is therefore no sign that it's stable. In the other limit, if its carbon can also become graphite with no barrier, which may be too easy, the precursor alone first goes on depositing at 250 °C in rev-vdW-DF2. Only bare C atoms and chains become graphite, so any other fragments can jam the face, and delay that by over 100 K. IrCl3 (which is assumed to be as volatile as IrI3) leaves as fast as its vapour pressure in the model allows at 575 to 650 °C in r²SCAN+rVV10. That rate is an upper bound, and the pressure can be several powers of ten off, so any etching, onset or end of growth there is unsure. At 225 °C in rev-vdW-DF2; 250 °C in optB88-vdW the cycles don't settle, but swing, and their mean is given. Such swings need the model's uniform layer, and may not be real. In rev-vdW-DF2 at 200 to 400 °C a dose converts or removes nearly all of the main solid in the one layer within reach, so with a deeper reach it might go on. Near or below the simulated amounts of Cl*, DFT's layers rebuild the face or react, so their saturation is unsure, and a real face may go on reacting. Whether rev-vdW-DF2 has a window rests on which adsorbates are assumed to crowd each other.", "rev-vdW-DF2": {"outcomes": {"50 °C": "no growth of IrAl", "75 °C": "no growth of IrAl, with solid Al2O3 favoured", "100 to 125 °C": "self-limited growth, off the film's composition, with solid Al2O3 favoured", "150 to 175 °C": "self-limited growth, off the film's composition, with solid C favoured", "200 °C": "self-limited growth, off the film's composition, with solid C favoured; a dose converts or removes nearly all of the main solid within reach, so the amounts may depend on that assumed depth", "225 to 250 °C": "unlimited growth, with solid C favoured; a dose converts or removes nearly all of the main solid within reach, so the amounts may depend on that assumed depth", "275 to 425 °C": "unlimited growth; a dose converts or removes nearly all of the main solid within reach, so the amounts may depend on that assumed depth", "450 to 650 °C": "unlimited growth"}, "°C": [100, 150, 200, 250, 300, 350, 400], "Ir in a cycle": [0.26, 2.5, 20, 49, 60, 83, 190], "Al in a cycle": [0, 1.6, 12, 49, 61, 89, 210], "Ir from the precursor alone, with no sink for its carbon": [0, 0, 0.035, 0.45, 4.0, 26, 130], "Ir from the precursor alone, if its residues can form solids, and its carbon graphite, with no barrier": [0, 0, 0.035, 0.45, 4.0, 26, 130], "atoms from Al(N(CH3)2)3 alone, in one dose after a long exposure of the clean face": [0, 0, 0, 0.024, 0, 0, 0.093], "where_the_layer_swings_from_cycle_to_cycle_so_that_the_last_ones'_mean_is_given": "225 °C", "C left in broken ligands by its first dose": [0, 0, 0, 0, 0, 0, 0], "at_75_°C_where_the_cycles_give_no_growth": {"left_on_each_nm2": {"H*": 7.7, "Ir(CO)2*": 3.6, "AlH(N(CH3)2)2*": 1.4, "Al(N(CH3)2)2*": 0.63}, "most_limiting_step": "CO* → CO(g), in the dose and purge of IrCl(CO)3. Its barrier on the bare face is 2.19 eV. Made ten times faster both ways, it raises the growth a few cycles later from 0.036 to 0.064, the most of 13 tried that pile up no residue. Over the last 20 of 200 more cycles the mean growth is 0.061 with that haste, and 0.034 without."}}, "r²SCAN+rVV10": {"outcomes": {"50 °C": "no growth of IrAl", "75 °C": "no growth of IrAl, with solid AlN favoured", "100 °C": "no growth of IrAl, with solid Al2O3 favoured", "125 to 150 °C": "self-limited growth, off the film's composition, with solid Al2O3 favoured", "175 °C": "self-limited growth, off the film's composition, with solid AlN favoured", "200 to 225 °C": "self-limited growth, off the film's composition, with solid C favoured", "250 °C": "self-limited growth, with solid C favoured; a dose converts or removes nearly all of the main solid within reach, so the amounts may depend on that assumed depth", "275 to 300 °C": "unlimited growth, with solid C favoured; a dose converts or removes nearly all of the main solid within reach, so the amounts may depend on that assumed depth", "325 to 450 °C": "unlimited growth; a dose converts or removes nearly all of the main solid within reach, so the amounts may depend on that assumed depth", "475 to 650 °C": "unlimited growth"}, "°C": [100, 150, 200, 250, 300, 350, 400], "Ir in a cycle": [0.11, 2.2, 15, 29, 58, 84, 180], "Al in a cycle": [0, 0.1, 0.95, 23, 59, 86, 180], "Ir from the precursor alone, with no sink for its carbon": [0, 0.011, 0.023, 0.34, 3.9, 24, 120], "Ir from the precursor alone, if its residues can form solids, and its carbon graphite, with no barrier": [0, 0.011, 0.023, 0.34, 3.9, 24, 120], "still_changing_in_the_last_cycle": "100 °C", "C left in broken ligands by its first dose": [0, 0, 0, 0, 0, 0, 0], "at_100_°C_where_the_cycles_give_no_growth": {"left_on_each_nm2": {"H*": 13, "Ir(CO)2*": 2.9, "AlH(N(CH3)2)2*": 1.4, "CH3NC*": 0.58}}}, "optB88-vdW": {"outcomes": {"50 °C": "no growth of IrAl, with solid AlCl3 favoured", "75 °C": "no growth of IrAl, with solid Al2O3 favoured", "100 to 125 °C": "self-limited growth, off the film's composition, with solid Al2O3 favoured", "150 to 200 °C": "self-limited growth, off the film's composition, with solid C favoured", "225 °C": "self-limited growth, off the film's composition, with solid C favoured; a dose converts or removes nearly all of the main solid within reach, so the amounts may depend on that assumed depth", "250 to 450 °C": "unlimited growth; a dose converts or removes nearly all of the main solid within reach, so the amounts may depend on that assumed depth", "475 to 650 °C": "unlimited growth"}, "°C": [100, 150, 200, 250, 300, 350, 400], "Ir in a cycle": [0.17, 2.8, 13, 38, 56, 63, 110], "Al in a cycle": [0, 0.66, 3.6, 37, 57, 68, 130], "Ir from the precursor alone, with no sink for its carbon": [0, 0, 0.016, 0.14, 1.5, 11, 61], "Ir from the precursor alone, if its residues can form solids, and its carbon graphite, with no barrier": [0, 0, 0.016, 0.14, 1.5, 11, 61], "where_the_layer_swings_from_cycle_to_cycle_so_that_the_last_ones'_mean_is_given": "125 and 250 °C", "C left in broken ligands by its first dose": [0, 0, 0, 0, 0, 0, 0], "at_75_°C_where_the_cycles_give_no_growth": {"left_on_each_nm2": {"H*": 5.6, "Ir(CO)2*": 3.5, "Al(N(CH3)2)2Cl*": 1.0, "Al(N(CH3)2)3*": 0.8}, "most_limiting_step": "The face is still slowly filling with C and Cl, of which the doses remove less than they bring."}}, "RPBE": {"outcomes": {"50 °C": "no growth of IrAl", "75 to 125 °C": "self-limited growth, off the film's composition", "150 °C": "self-limited growth, off the film's composition, with solid C favoured", "175 to 300 °C": "self-limited growth, off the film's composition", "325 to 650 °C": "unlimited growth, off the film's composition"}, "°C": [100, 150, 200, 250, 300, 350, 400], "Ir in a cycle": [0.91, 5.1, 7.8, 8.5, 9.6, 12, 20], "Al in a cycle": [0, 0, 0, 0, 0, 0, 0], "Ir from the precursor alone, with no sink for its carbon": [0.019, 0.015, 0.24, 0.75, 1.8, 4.7, 13], "Ir from the precursor alone, if its residues can form solids, and its carbon graphite, with no barrier": [0.019, 0.015, 0.24, 0.75, 1.8, 4.7, 13], "C left in broken ligands by its first dose": [0, 0, 0, 0, 0, 0, 0], "at_50_°C_where_the_cycles_give_no_growth": {"left_on_each_nm2": {"H*": 4.7, "IrCl(CO)*": 2.3, "Ir(CO)2*": 1.3}, "most_limiting_step": "IrCl(CO)* → IrCl* + CO*, in the dose and purge of Al(N(CH3)2)3. Its barrier on the bare face is 1.13 eV. Made ten times faster both ways, it raises the growth a few cycles later from 0.015 to 0.024, the most of 3 tried that pile up no residue. Over the last 20 of 200 more cycles the mean growth is 0.029 with that haste, and 0.018 without."}}, "rev-vdW-DF2, if every adsorbate crowds every other": {"50 °C": "no growth of IrAl, with solid AlCl3 favoured", "75 °C": "no growth of IrAl", "100 °C": "self-limited growth, off the film's composition", "125 °C": "self-limited growth, off the film's composition, with solid AlN favoured", "150 to 250 °C": "self-limited growth, off the film's composition", "325 to 575 °C": "unlimited growth", "600 to 650 °C": "unlimited growth, off the film's composition"}, "rev-vdW-DF2, if a metal atom can join or leave the film with one halogen, as at a kink": {"50 °C": "no growth of IrAl", "75 °C": "no growth of IrAl, with solid Al2O3 favoured", "100 to 125 °C": "self-limited growth, off the film's composition, with solid Al2O3 favoured", "150 to 175 °C": "self-limited growth, off the film's composition, with solid C favoured", "200 °C": "self-limited growth, off the film's composition, with solid C favoured; a dose converts or removes nearly all of the main solid within reach, so the amounts may depend on that assumed depth", "225 to 250 °C": "unlimited growth, with solid C favoured; a dose converts or removes nearly all of the main solid within reach, so the amounts may depend on that assumed depth", "275 to 425 °C": "unlimited growth; a dose converts or removes nearly all of the main solid within reach, so the amounts may depend on that assumed depth", "450 to 650 °C": "unlimited growth"}}, "one_simulated_cycle": {"about": "Cycle 72 of rev-vdW-DF2's simulation at 150 °C, on each nm². Only the largest amounts are given.", "doses": [{"dose": "IrCl(CO)3", "gases_given_off_less_taken_up": {"CO(g)": 7.1, "IrCl(CO)3(g)": -2.5, "H2(g)": 0.61, "Al(N(CH3)2)Cl2(g)": 0.45, "AlCl3(g)": 0.085, "CH4(g)": 0.067, "HCN(g)": 0.021}, "left_after_its_purge": {"CN*": 5.8, "Al(N(CH3)2)Cl*": 2.5, "H*": 1.5, "CNH*": 0.4, "AlCl*": 0.33, "AlCl2*": 0.28}, "change_in_solids": {"Ir(s)": 2.3, "IrAl(s)": 0.072}}, {"dose": "Al(N(CH3)2)3", "gases_given_off_less_taken_up": {"CH3NCH2(g)": 7.0, "H2(g)": 3.4, "[Al(N(CH3)2)3]2(g)": -1.5, "Al(N(CH3)2)2Cl(g)": 0.52, "Al(N(CH3)2)Cl2(g)": 0.37, "CO(g)": 0.35, "AlCl3(g)": 0.021}, "left_after_its_purge": {"CN*": 5.7, "H*": 2.0, "Al(N(CH3)2)*": 1.9, "Al(N(CH3)2)Cl*": 1.1, "AlCl*": 0.98, "CNH*": 0.53}, "change_in_solids": {"IrAl(s)": 1.2, "Ir(s)": -1.1}}, {"dose": "H2", "gases_given_off_less_taken_up": {"H2(g)": -0.43, "CH3NCH2(g)": 0.12, "CH2NH(g)": 0.053, "CH4(g)": 0.016, "CO(g)": 0.013, "HCN(g)": 0.0075}, "left_after_its_purge": {"CN*": 5.5, "H*": 2.6, "Al(N(CH3)2)*": 1.6, "Al(N(CH3)2)Cl*": 1.3, "AlCl*": 0.77, "CNH*": 0.66}, "change_in_solids": {"IrAl(s)": 0.31, "Ir(s)": -0.31}}]}, "simulated_window_up_to_400_°C": {"rev-vdW-DF2": "none", "r²SCAN+rVV10": "none", "optB88-vdW": "none", "RPBE": "none", "agreement": "No functional has one.", "rev-vdW-DF2, if every adsorbate crowds every other": "275 to 300 °C", "rev-vdW-DF2, if the steps whose tops weren't found have no barrier": "none", "rev-vdW-DF2, if a metal atom can join or leave the film with one halogen, as at a kink": "none", "self-limited growth, without the window's other conditions": {"rev-vdW-DF2": "100 to 200 °C", "r²SCAN+rVV10": "125 to 250 °C", "optB88-vdW": "100 to 225 °C", "RPBE": "75 to 300 °C"}}}